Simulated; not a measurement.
{"film": "Ni2Si", "face": "δ-Ni₂Si(100)", "precursor": "Ni(tmeda)Cl2", "co_reactants": ["Si2H6"], "abbreviations": {"tmeda": "tetramethylethylenediamine, C6H16N2"}, "about": "A calculated cycle of thermal atomic layer deposition (ALD), in growth on one face of the film itself, so it says nothing of nucleation on another material. Its values are calculated, and use a measurement only where they say so. The precursor and the process may never have been tried, and volatility wasn't calculated. * marks an adsorbed species, (g) a gas and (s) a solid. Formulas show which atoms are joined, and no multiple bonds.", "caveat": "In rev-vdW-DF2's tests of this slab with Cl, CO and an adatom, a finer k-mesh than the energies' moved an energy of adsorption by up to 0.007 eV (0.5%), a wider cell (where the site was the same) by 0.009 eV (0.7%), and more held layers by 0.07 eV (5.0%), where the percentages are of those energies' mean size. The film is taken to be this form of the crystal, though it may grow in another, or be amorphous.", "series": ["Thermal ALD on δ-Ni₂Si(100) with Si2H6, in which the metal's precursor changes", "Thermal ALD on δ-Ni₂Si(100) from Ni(tmeda)Cl2, in which the co-reactant changes", "Thermal ALD from Ni(tmeda)Cl2 and Si2H6, in which the film or its face changes"], "conditions": "Ni(tmeda)Cl2 at 10 Pa for 2 s, then Si2H6 at 100 Pa for 10 s, each followed by 5 s in vacuum.", "method": {"slab": "The slab was cut from the crystal at rev-vdW-DF2's lattice (a = 5.016, b = 3.715, c = 7.040 Å), and is 6.9 Å thick, with its lowest 44% of atoms held and Ni outermost. In rev-vdW-DF2 it had the lowest surface energy, by only 1 to 3%, of 57 endings of 9 low-index faces that aren't polar, each in its smallest cell, at chemical potentials midway between those of the film's equilibria with its two neighbouring solids.", "dft": "Plane-wave PAW DFT in our DFT code. Each adsorbed fragment and each step was calculated alone on a slab about 11 to 14 Å wide. Learned potentials proposed poses and paths, and rev-vdW-DF2 gave the structures and the adsorbates' harmonic vibrations. r²SCAN+rVV10, optB88-vdW and RPBE are single points on those. optB88-vdW is close kin to rev-vdW-DF2, so their agreement shows little. RPBE has no dispersion, and can leave a molecule unbound on those structures, which acts as a false barrier to its landing, so its kinetics means little for bulky precursors.", "network": "The steps were listed by rule: the loss of each ligand, the scissions of small fragments, chosen transfers of H and of ligands, and the ways to volatile products. A step outside that list may be faster. A metal complex or silane that any of our cycles doses is taken only in the pose in which it lands, even where a step makes it on the face. Some have a form that is lower by 0.2 to about 2 eV, so such a step can be far too slow. A larger ligand breaks down only by the one or two routes that a rough search with the learned potential PET-MAD found easiest, and takes H in one order. That choice matters: for one Ru precursor, adding other cycles' carbon fragments cut the growth 7 to 600 times, and the precursor's own deposition thousands of times.", "rates": "Harmonic transition-state theory, on the adsorbates' own modes less a saddle's lowest, with those under 50 cm⁻¹ raised to that, and ideal gases with their full entropy. There's no tunnelling, and equivalent paths count once. Diffusion and a molecule's landing in its adsorbed state are assumed to have no barrier. An atom joins or leaves a solid, with no barrier, as a bare adatom. On a flat face a lone one usually lies well above the solid, so the last ligand may leave more easily at a real step or island. A metal atom can also do so with one of the face's O, as at a kink, and in a further run with one halogen. Either can give etching, which may or may not be real. Where DFT's layers of a compound film's own elements, or of Al or Zn, gather into islands, atoms also pass straight between those and the solids, which can speed etching as well as growth, though a step's values are a lone adatom's. Other atoms first have to leave theirs.", "simulation": "Our own mean-field rate equations, with 15 sites a nm² and nothing fitted to measurements, ran from the clean face for up to 100 cycles. Residues can go on building up for thousands, so even a growth that isn't marked as still changing may later fall, or stop. By-products never return, one with a metal, Si or B but no C or H leaves no faster than its vapour pressure in that functional allows (where it isn't also a reactant, and the calculated solids and 100 Pa of O2 can make it up; RPBE's is often many powers of ten above the others', and can give false etching), and the face keeps its structure. In a cycle, residues stay on top and block the face, and a solid that their chemical potentials favour is only noted. The precursor was also run by itself, on the steps that all its cycles on this face share, and once more with its metal's carbides, nitrides, oxides and phosphides free to grow and one atomic layer of the film within reach. Any carbon of its own can also become graphite, with no barrier, in a third such run, and in no other. In those three its own O, and its N except on a nitride, are crowded as its other fragments are. No other solid has a surface of its own, so the model can miss the growth of an oxide that ends a real window. The cycles ended sooner only where they repeated exactly, or were very slow to integrate. Any others are marked as still changing if their deposit varied by over 5% plus 0.005 atoms a nm² in the last 30, unless they swing. A swing's mean can depend on the time steps. The metal and each calculated compound of the film's two elements can grow, with no barrier to nucleation or to mixing, though a bare metal atom reaches a compound only through its pure solid, and one atomic layer of the earlier film can react in each cycle, or in the whole of a reactant's run by itself. Many windows rest on that depth. Si or B that nothing takes up stays adsorbed, so its dose limits itself by assumption. Bare foreign adatoms that are under 1e-20 a site name no solid, unless the face also holds islands of them, or bare carbon chains.", "crowding": "A fragment's binding weakens as in DFT's layers of it, or of one with the same two or more atoms other than H, and steeply beyond the densest, which a small cell can make too sharp for a large ligand. Any other, and NH3, is raised by the layer's spreading pressure times its van der Waals footprint, and if it's volatile by at most its binding. Any attraction in DFT's layers is left out, unless single atoms gather into islands. A gas with a calculated vapour pressure counts as volatile above 1e-4 Pa, a sharp switch that can itself start or stop the growth. Only this cycle's own layers lend their curves, so another cycle on this face may crowd the same fragment differently. A molecule that may lie on top of the layer takes almost no room, so one that evaporates slowly can pile up past a layer. A metal complex's saddle is raised as its reactants are, and any other by the mean of its two sides. There are no hydrogen bonds between unlike species, so NH3 and H2O are hindered too much. In 5678 of our rev-vdW-DF2 calculations of a fragment or a saddle in a layer of another, made after this rule was chosen, the mean rise was 0.52 eV, and 0.80 eV by this rule, whose mean error was 0.50 eV (77% of the rises' mean size). 40% of those layers were of O, CO, Cl or F, and 75% on pure metals. A full layer can jam, since a step's products need their whole size in it, which can give a false lack of growth. Growth can be very sensitive to those sizes: making one residue 7% smaller cut one cycle's a hundredfold, and giving fragments that differ only in H their own sizes, in place of one, moved some onsets by over 200 K, in several functionals alike. The model also assumes that H crowds only H, that bare metal atoms crowd only each other, that a co-reactant's own O, N, halogen, Si, B, Al or Zn species crowd only each other (but for O beside a halide or oxide precursor), and that all the rest crowd each other. In DFT's layers those groups do crowd each other. The assumption stands in for a real layer's defects and for reactions on top of it, so the groups' amounts can add up to more than a real face holds. One further run has a single group. Where a layer was calculated in two cells, and its lone fragment binds more strongly in the wider one than in the narrower, that gain is left out, as is any smaller repulsion."}, "checks_against_measurements": ["This model missed our pass mark against published processes (70% of each outcome right, and temperatures within 50 K, better than guessing their median and 75% in order). So did an earlier version, whose cases guided its changes. It ran at its own doses, on flat faces, and is fitted to no case, but wasn't built blind to any. Growth counted, self-limited or not, at any temperature that the paper tried, unless one foreign solid stayed favoured. The figures are rev-vdW-DF2's. Its new cases are too few for a pass. Of 6 processes that grew the metal, it grew it in 3, but all of those are just old cases with one more dose. In 6 that grew an oxide or a nitride, it grew no metal, but nothing else either. For 7 precursors, its temperatures of decomposition were a mean 219 K from the published ones (42% of the absolute temperature; +162 K with its sign), or 120 K (23%; +40 K) if their carbon can become graphite, against 85 K for guessing their median. Many of the published ones are only upper bounds, and one is disputed. On the old cases, which are no test of the changes, it grew the metal in 19 of the 24 that did (RPBE in 4, and rev-vdW-DF2 in 2 if every adsorbate crowds every other), and wrongly in 3 of the 11 that didn't. It was off by 78 K (16%; +58 K) in 18 lowest reported temperatures of growth, against 47 K for guessing, and by 267 K (50%; +255 K) in 8 of decomposition, or 126 K (24%; +37 K) with graphite, against 86 K. Temperatures outside 50 to 650 °C count as those ends, and without graphite 9 of the 15 precursors didn't decompose below 650 °C. Most of the processes that grew the metal burn the ligands of Ru, Rh or Ir, and none confirms the model's growth from a chloride, or of a silicide or an aluminide.", "Against the tabulated enthalpies of 26 whole reactions of 12 precursors (halides, carbonyls and RuO₄), for each molecule of precursor, the mean absolute error was 1.57 eV (47% of the mean size) in rev-vdW-DF2, 1.59 (47%) in r²SCAN+rVV10, 1.94 (57%) in optB88-vdW and 1.76 (52%) in RPBE. Every one was too far uphill in every method, so the methods' spread doesn't show this error. VASP repeated three of them in all but RPBE, and was a further 0.05 to 0.36 eV uphill (2% to 13% of the error). In rev-vdW-DF2, 93 differences between them of over 0.3 eV (5.1 on average) were 15% off, and 95% had the right sign. So rev-vdW-DF2 missed our pass mark (0.5 eV and 15%). For 3 that burn two precursors' ligands, the mean absolute error was 5.53 eV (8.9% of the mean size) in rev-vdW-DF2, 4.46 (7.1%) in r²SCAN+rVV10, 5.67 (9.1%) in optB88-vdW and 4.88 (7.8%) in RPBE. So rev-vdW-DF2 missed our pass mark (the same).", "Against 15 barriers of small molecules on Ru, Rh, Ir and NiAl, derived from measurements (three are those of functionals that match molecular beams, one of them RPBE), the mean absolute error was 0.41 eV (46% of the mean size) in rev-vdW-DF2, 0.50 (55%) in r²SCAN+rVV10, 0.35 (39%) in optB88-vdW and 0.16 (18%) in RPBE. On average rev-vdW-DF2 put the 7 from the gas 0.56 eV (77%) too low, the 5 splittings on the surface 0.29 eV (31%) too low and the 3 recombinations 0.28 eV (22%) too high. In rev-vdW-DF2, 29 differences between them of over 0.2 eV (0.87 on average) were 58% off, and 86% had the right sign. So rev-vdW-DF2 missed our pass mark (0.2 eV and 25%, with differences under 50% off and 85% right in sign). RPBE met it. Trends between faces are barely tested. No measured case had a halogen, a precursor or a large ligand, or was on Mo or a silicide.", "Against 9 binding energies of H, O and small molecules on Ru, Rh and Ir, derived from measurements, the mean absolute error was 0.33 eV (29% of the mean size) in rev-vdW-DF2, 0.49 (43%) in r²SCAN+rVV10, 0.33 (29%) in optB88-vdW and 0.29 (25%) in RPBE. In rev-vdW-DF2, all of them were too strong. RPBE's error is mostly that of NH₃ and two alkanes, which it binds too weakly or not at all. In rev-vdW-DF2, 7 differences between them of over 0.2 eV (0.61 on average) were 25% off, and 100% had the right sign. So rev-vdW-DF2 missed our pass mark (0.2 eV and 25%, with differences under 50% off and 85% right in sign). Trends between faces are barely tested. No measured case had a halogen, a precursor or a large ligand, or was on Mo or a compound."], "this_network": {"fragments": 89, "steps": {"with a saddle": 130, "with an estimated top": 2, "dropped, since a fragment of theirs falls apart by itself": 1}, "layers": 18}, "how_steps_are_given": "Each functional's list is the reaction energy and the barrier (electronic, in eV), and log10 of the rate constant per second at 200, 300 and 400 °C. All are for the bare face, and count from reactants that lie apart, so crowding changes them. A rate is the constant times each reactant's coverage, and a landing's is for one site at its dose's pressure. The bonds and the prefactor are rev-vdW-DF2's, and the prefactor goes with the electronic barrier at 300 °C. The lists of fastest steps rank only scissions, chosen transfers and desorption, and not additions or most other reverse steps, which may be faster.", "cycle": {"simulation": "rev-vdW-DF2's at 175 °C", "outcome": "self-limited growth, off the film's composition; a dose converts or removes nearly all of the main solid within reach, so the amounts may depend on that assumed depth", "its last cycle's balance for each Ni atom, to two figures, without traces but with side reactions, which an endless supply of gas can make huge": "Ni(tmeda)Cl2(g) + 1.3 Si2H6(g) → NiSi2(s) + 0.99 tmeda(g) + 0.28 SiCl4(g) + 0.14 SiHCl3(g) + 0.23 SiCl2(g) + 3.9 H2(g)", "doubt": "For its gases to leave at 175 °C, the model's crowding has to weaken their binding: SiCl2's by at least 1.0 eV. On a real face they may stay, or react in another way.", "route": "One closed route along that cycle's net flows, for one unit of NiSi2. Others run beside it, so its net reaction needn't be the balance.", "net": {"reaction": "Ni(tmeda)Cl2(g) + 5/4 Si2H6(g) → NiSi2(s) + tmeda(g) + 1/2 SiCl4(g) + 15/4 H2(g)", "electronic energy, and free energy at 200, 300 and 400 °C with each gas at 1 bar, in eV": {"rev-vdW-DF2": [-2.51, -4.35, -4.68, -5.02], "r²SCAN+rVV10": [-1.84, -3.68, -4.01, -4.35], "optB88-vdW": [-2.07, -3.91, -4.25, -4.58], "RPBE": [-2.16, -4.0, -4.33, -4.67]}, "agreement": "The functionals agree on the sign at 300 °C, where they differ by up to 0.67 eV, or 16% of its mean size.", "by_other_methods": {"about": "Enthalpy at 298 K, partly from measurement. The gases and the solid's free atoms are in each method, in Gaussians, with rev-vdW-DF2's vibrations. The atoms condense by their elements' measured enthalpies of sublimation (CRC Handbook, 2000), and a compound forms from its elements in rev-vdW-DF2. It has no spin–orbit coupling, whose lowering of a heavy atom would put deposition further downhill. No rate or simulation uses it. Against the tabulated enthalpies of 12 reductions of gaseous halides and oxides by H₂, the mean absolute error was 0.46 eV (20% of the mean size) in ωB97M-V, 0.55 (23%) in ωB97M(2) and 0.35 (15%) in CCSD(T). So ωB97M-V missed our pass mark (0.5 eV and 15%). On the 26 reactions by which the slabs' methods were checked, the mean absolute error was 0.72 eV (21% of the mean size) in ωB97M-V, 0.85 (25%) in ωB97M(2) and 0.32 (9.4%) in CCSD(T). On the 3 that burn ligands, the mean absolute error was 1.68 eV (2.7% of the mean size) in ωB97M-V, 1.68 (2.7%) in ωB97M(2) and 0.32 (2.1%) in CCSD(T) (on the 1 that gave a value). No scored case had Rh or Ir. The double hybrid ωB97M(2) can break down on Ni and Co complexes: it gives 4.0 eV for Ni(CO)4 → Ni + 4 CO, over twice CCSD(T)'s 1.9. No scored case had Co.", "enthalpy_at_25_°C_eV": {"CCSD(T)": -1.91, "ωB97M-V": -2.03, "ωB97M(2)": -1.79}}}, "doses": [{"dose": "Ni(tmeda)Cl2", "sum": "Ni(tmeda)Cl2(g) + 2 Cl* + 1/2 Si* → NiCl2* + tmeda(g) + 1/2 SiCl4(g)", "steps": [{"step": "Ni(tmeda)Cl2(g) → Ni(tmeda)Cl2*", "rev-vdW-DF2": [-2.59, 0.0, 3.7, 3.7, 3.6], "r²SCAN+rVV10": [-2.32, 0.0, 3.7, 3.7, 3.6], "optB88-vdW": [-2.69, 0.0, 3.7, 3.7, 3.6], "RPBE": [-0.89, 0.0, 3.7, 3.7, 3.6]}, {"step": "Ni(tmeda)Cl2* → NiCl2* + tmeda*", "note": "Its top isn't a converged saddle, but is held where a learned potential's was.", "rev-vdW-DF2": [-1.69, 11.0, 11.4, 11.7], "r²SCAN+rVV10": [-1.7, 0.0, 13.0, 13.1, 13.1], "optB88-vdW": [-1.54, 0.2, 11.4, 11.7, 11.9], "RPBE": [-1.35, 0.24, 11.0, 11.4, 11.6], "log10_prefactor": 13.4}, {"step": "tmeda* → tmeda(g)", "rev-vdW-DF2": [2.47, 2.47, -5.6, -1.3, 1.7], "r²SCAN+rVV10": [2.81, 2.81, -9.2, -4.2, -0.8], "optB88-vdW": [2.56, 2.56, -6.5, -2.0, 1.1], "RPBE": [0.77, 0.77, 12.6, 13.1, 13.1], "log10_prefactor": 20.5}, {"step": "Cl* + Si* → SiCl*", "times": "1/2", "rev-vdW-DF2": [0.21, 0.54, 7.1, 8.1, 8.8], "r²SCAN+rVV10": [0.26, 0.58, 6.7, 7.8, 8.5], "optB88-vdW": [0.17, 0.53, 7.2, 8.2, 8.9], "RPBE": [-0.03, 0.49, 7.6, 8.5, 9.2], "bonds_at_the_saddle": "Si–Cl 2.28 Å", "log10_prefactor": 12.8}, {"step": "SiCl* + Cl* → SiCl2*", "times": "1/2", "rev-vdW-DF2": [0.13, 0.24, 9.9, 10.3, 10.6], "r²SCAN+rVV10": [0.01, 0.18, 10.5, 10.8, 11.1], "optB88-vdW": [0.16, 0.25, 9.8, 10.2, 10.5], "RPBE": [0.35, 0.44, 7.7, 8.5, 9.1], "bonds_at_the_saddle": "Si–Cl 2.75 Å", "log10_prefactor": 12.4}, {"step": "SiCl2* + Cl* → SiCl3*", "times": "1/2", "rev-vdW-DF2": [0.22, 0.44, 7.8, 8.7, 9.2], "r²SCAN+rVV10": [0.31, 0.43, 7.9, 8.7, 9.3], "optB88-vdW": [0.08, 0.44, 7.7, 8.6, 9.2], "RPBE": [0.03, 0.42, 8.0, 8.8, 9.3], "bonds_at_the_saddle": "Si–Cl 2.92 Å", "log10_prefactor": 12.5}, {"step": "SiCl3* + Cl* → SiCl4*", "times": "1/2", "rev-vdW-DF2": [1.15, 1.55, -4.1, -1.2, 0.8], "r²SCAN+rVV10": [1.18, 1.62, -4.9, -1.9, 0.2], "optB88-vdW": [1.1, 1.54, -4.0, -1.1, 0.9], "RPBE": [1.02, 1.52, -3.9, -1.0, 1.0], "bonds_at_the_saddle": "Si–Cl 2.08 Å", "log10_prefactor": 12.4}, {"step": "SiCl4* → SiCl4(g)", "times": "1/2", "rev-vdW-DF2": [0.95, 0.95, 6.8, 8.4, 9.4], "r²SCAN+rVV10": [1.14, 1.14, 4.7, 6.6, 8.0], "optB88-vdW": [0.99, 0.99, 6.4, 8.0, 9.1], "RPBE": [-0.09, 0.0, 13.0, 13.1, 13.1], "log10_prefactor": 16.7}]}, {"dose": "Si2H6", "sum": "NiCl2* + 5/4 Si2H6(g) → NiSi2(s) + 15/4 H2(g) + 2 Cl* + 1/2 Si*", "steps": [{"step": "Si2H6(g) → Si2H6*", "times": "5/4", "rev-vdW-DF2": [-3.0, 0.0, 5.0, 5.0, 4.9], "r²SCAN+rVV10": [-3.45, 0.0, 5.0, 5.0, 4.9], "optB88-vdW": [-2.71, 0.0, 5.0, 5.0, 4.9], "RPBE": [-2.06, 0.0, 5.0, 5.0, 4.9]}, {"step": "NiCl2* → NiCl* + Cl*", "rev-vdW-DF2": [-0.18, 0.22, 10.5, 10.9, 11.2], "r²SCAN+rVV10": [-0.25, 0.22, 10.4, 10.8, 11.1], "optB88-vdW": [-0.13, 0.24, 10.2, 10.7, 11.0], "RPBE": [-0.12, 0.22, 10.4, 10.8, 11.1], "bonds_at_the_saddle": "Ni–Cl 2.87 Å", "log10_prefactor": 12.8}, {"step": "Si2H6* → SiH3SiH2* + H*, with no saddle by assumption", "times": "5/4", "note": "Many starts of Si2H6* fell apart as they relaxed on the learned potential PET-MAD, so the simulation lets it split and rejoin with no saddle, beside any path that has one. DFT didn't test that.", "reaction_energy_eV": {"rev-vdW-DF2": -0.13, "r²SCAN+rVV10": -0.14, "optB88-vdW": -0.1, "RPBE": -0.1}}, {"step": "SiH3SiH2* → SiH2* + SiH3*", "times": "5/4", "rev-vdW-DF2": [-0.35, 0.37, 9.0, 9.6, 10.0], "r²SCAN+rVV10": [-0.5, 0.41, 8.6, 9.3, 9.7], "optB88-vdW": [-0.21, 0.39, 8.8, 9.4, 9.9], "RPBE": [-0.21, 0.42, 8.4, 9.1, 9.6], "bonds_at_the_saddle": "Si–Si 3.44 Å", "log10_prefactor": 12.9}, {"step": "NiCl* → Ni* + Cl*", "rev-vdW-DF2": [0.12, 0.25, 9.9, 10.3, 10.7], "r²SCAN+rVV10": [0.35, 8.9, 9.5, 10.0], "optB88-vdW": [0.05, 0.2, 10.4, 10.8, 11.1], "RPBE": [0.07, 0.21, 10.3, 10.7, 11.0], "bonds_at_the_saddle": "Ni–Cl 3.02 Å", "log10_prefactor": 12.6}, {"step": "SiH3* → SiH2* + H*", "times": "5/4", "rev-vdW-DF2": [0.37, 0.37, 9.9, 10.5, 11.0], "r²SCAN+rVV10": [0.43, 0.43, 9.4, 10.1, 10.7], "optB88-vdW": [0.39, 0.41, 9.6, 10.3, 10.8], "RPBE": [0.35, 0.37, 9.9, 10.5, 11.0], "bonds_at_the_saddle": "Si–H 2.37 Å", "log10_prefactor": 13.8}, {"step": "SiH2* → SiH* + H*", "times": "5/2", "rev-vdW-DF2": [0.03, 0.34, 10.3, 10.8, 11.2], "r²SCAN+rVV10": [0.02, 0.41, 9.5, 10.2, 10.7], "optB88-vdW": [0.06, 0.37, 9.9, 10.5, 10.9], "RPBE": [-0.06, 0.3, 10.6, 11.1, 11.5], "bonds_at_the_saddle": "Si–H 2.30 Å", "log10_prefactor": 13.8}, {"step": "SiH* → Si* + H*", "times": "5/2", "rev-vdW-DF2": [-0.02, 0.22, 11.4, 11.7, 12.0], "r²SCAN+rVV10": [0.17, 0.29, 10.7, 11.1, 11.5], "optB88-vdW": [0.01, 0.29, 10.7, 11.2, 11.5], "RPBE": [-0.05, 0.37, 9.9, 10.5, 10.9], "bonds_at_the_saddle": "Si–H 1.91 Å", "log10_prefactor": 13.7}, {"step": "2 H* → H2*", "times": "15/4", "rev-vdW-DF2": [-0.04, 0.4, 9.3, 10.1, 10.7], "r²SCAN+rVV10": [-0.05, 0.37, 9.7, 10.4, 10.9], "optB88-vdW": [-0.09, 0.4, 9.4, 10.2, 10.7], "RPBE": [-0.01, 0.47, 8.7, 9.6, 10.2], "bonds_at_the_saddle": "H–H 1.59 Å", "log10_prefactor": 13.7}, {"step": "H2* → H2(g)", "times": "15/4", "rev-vdW-DF2": [0.58, 0.58, 9.0, 9.9, 10.6], "r²SCAN+rVV10": [0.73, 0.73, 7.4, 8.6, 9.5], "optB88-vdW": [0.52, 0.52, 9.7, 10.5, 11.1], "RPBE": [0.37, 0.37, 11.2, 11.7, 12.1], "log10_prefactor": 15.0}, {"step": "Ni* → Ni(s)", "reaction_energy_eV": {"rev-vdW-DF2": -0.06, "r²SCAN+rVV10": -0.2, "optB88-vdW": -0.02, "RPBE": 0.08}}, {"step": "1/2 Ni(s) + Si* → 1/2 NiSi2(s)", "times": "2", "reaction_energy_eV": {"rev-vdW-DF2": -0.05, "r²SCAN+rVV10": -0.16, "optB88-vdW": -0.03, "RPBE": 0.04}}]}]}, "competing_reactions": {"fastest_steps_of_each_reactant_and_ligand": {"Ni(tmeda)Cl2*": [{"step": "Ni(tmeda)Cl2* → NiCl2* + tmeda*", "values": "as above"}, {"step": "Ni(tmeda)Cl2* → Ni(tmeda)Cl* + Cl*", "rev-vdW-DF2": [-1.38, 0.33, 10.1, 10.7, 11.2], "r²SCAN+rVV10": [-1.44, 0.03, 13.0, 13.1, 13.1], "optB88-vdW": [-1.18, 0.28, 10.6, 11.2, 11.5], "RPBE": [-0.93, 0.26, 10.9, 11.3, 11.7], "bonds_at_the_saddle": "Ni–Cl 3.02 Å", "log10_prefactor": 13.6}, {"step": "Ni(tmeda)Cl2* → Ni(CH3N(CH3)CH2CHN(CH3)CH3)Cl2* + H*", "rev-vdW-DF2": [-0.89, 0.75, 8.5, 9.6, 10.4], "r²SCAN+rVV10": [-0.89, 0.9, 6.9, 8.2, 9.2], "optB88-vdW": [-0.69, 0.86, 7.2, 8.5, 9.5], "RPBE": [-0.22, 1.0, 5.7, 7.3, 8.4], "bonds_at_the_saddle": "C–H 1.89 Å", "log10_prefactor": 16.1}, {"step": "Ni(tmeda)Cl2* → Ni(tmeda)Cl2(g)", "rev-vdW-DF2": [2.59, 2.59, -9.0, -4.4, -1.2], "r²SCAN+rVV10": [2.32, 2.32, -6.1, -2.0, 0.9], "optB88-vdW": [2.69, 2.69, -10.1, -5.3, -1.9], "RPBE": [0.89, 0.89, 9.1, 10.6, 11.6], "log10_prefactor": 18.4}], "Si2H6*": [{"step": "Si2H6* → SiH3SiH2* + H*", "rev-vdW-DF2": [-0.13, 0.02, 13.0, 13.1, 13.1], "r²SCAN+rVV10": [-0.14, 0.01, 13.0, 13.1, 13.1], "optB88-vdW": [-0.1, 0.04, 12.9, 12.9, 13.0], "RPBE": [-0.1, 0.03, 12.9, 13.0, 13.0], "bonds_at_the_saddle": "Si–H 2.08 Å", "log10_prefactor": 13.3}, {"step": "Si2H6* → 2 SiH3*", "rev-vdW-DF2": [-0.85, 0.8, 4.6, 6.2, 7.4], "r²SCAN+rVV10": [-1.06, 0.95, 2.9, 4.8, 6.2], "optB88-vdW": [-0.7, 0.67, 5.9, 7.3, 8.3], "RPBE": [-0.66, 0.83, 4.2, 5.9, 7.1], "bonds_at_the_saddle": "Si–Si 3.29 Å", "log10_prefactor": 13.2}, {"step": "Si2H6* + Cl* → SiH3SiH2* + HCl*", "rev-vdW-DF2": [0.94, 1.28, 0.4, 2.6, 4.2], "r²SCAN+rVV10": [1.02, 1.45, -1.5, 1.1, 2.9], "optB88-vdW": [0.94, 1.29, 0.2, 2.5, 4.1], "RPBE": [0.85, 1.32, -0.1, 2.2, 3.9], "bonds_at_the_saddle": "Si–H 2.48 Å, H–Cl 1.52 Å", "log10_prefactor": 13.8}, {"step": "Si2H6* → Si2H6(g)", "rev-vdW-DF2": [3.0, 3.0, -14.2, -8.6, -4.7], "r²SCAN+rVV10": [3.45, 3.45, -19.0, -12.5, -8.0], "optB88-vdW": [2.71, 2.71, -11.1, -6.0, -2.5], "RPBE": [2.06, 2.06, -4.2, -0.3, 2.4], "log10_prefactor": 17.8}], "tmeda*": [{"step": "tmeda* → CH3N(CH3)CH2CHN(CH3)CH3* + H*", "rev-vdW-DF2": [0.39, 1.18, 2.7, 4.7, 6.0], "r²SCAN+rVV10": [0.36, 1.16, 3.0, 4.8, 6.2], "optB88-vdW": [0.49, 1.34, 1.1, 3.3, 4.9], "RPBE": [0.48, 1.32, 1.3, 3.5, 5.0], "bonds_at_the_saddle": "C–H 1.54 Å", "log10_prefactor": 15.1}, {"step": "tmeda* → tmeda(g)", "values": "as above"}]}, "the_precursor_alone": {"about": "One dose and purge of the precursor on the clean face at 400 °C, in rev-vdW-DF2's simulation.", "gases_given_off_less_taken_up_per_nm2": {"Ni(tmeda)Cl2(g)": -15, "tmeda(g)": 12, "H2(g)": 5.1, "SiCl4(g)": 5.0, "HCl(g)": 2.4, "HCN(g)": 1.5, "CH3N(CH3)CHCHN(CH3)CH3(g)": 1.4}, "left_on_each_nm2": {"Ni*": 3.8, "NiCl2*": 2.8, "C2*": 1.2, "Cl*": 0.53, "NiCl*": 0.11}, "one_of_its_routes": "Ni(tmeda)Cl2(g) → NiCl2* + tmeda(g)", "steps": [{"step": "Ni(tmeda)Cl2(g) → Ni(tmeda)Cl2*", "values": "as above"}, {"step": "Ni(tmeda)Cl2* → NiCl2* + tmeda*", "values": "as above"}, {"step": "tmeda* → tmeda(g)", "values": "as above"}]}, "by_thermodynamics": {"about": "Each reactant's most favourable overall reaction by itself or with the film, whatever its rate, among the calculated solids and this network's gases, by rev-vdW-DF2's free energy at 300 °C.", "Ni(tmeda)Cl2": {"reaction": "74/7 Ni2Si(s) + Ni(tmeda)Cl2(g) → 5/7 Ni31Si12(s) + 1/2 Si3N4(s) + 2 C(s) + 1/2 SiCl4(g) + 4 CH4(g)", "electronic energy, and free energy at 200, 300 and 400 °C with each gas at 1 bar, in eV": {"rev-vdW-DF2": [-4.79, -7.53, -8.01, -8.48], "r²SCAN+rVV10": [-4.49, -7.23, -7.71, -8.18], "optB88-vdW": [-5.32, -8.06, -8.54, -9.01], "RPBE": [-4.91, -7.65, -8.13, -8.6]}, "agreement": "The functionals agree on the sign at 300 °C, where they differ by up to 0.83 eV, or 10% of its mean size."}, "Si2H6": {"reaction": "2 Ni2Si(s) + Si2H6(g) → 4 NiSi(s) + 3 H2(g)", "electronic energy, and free energy at 200, 300 and 400 °C with each gas at 1 bar, in eV": {"rev-vdW-DF2": [-1.3, -2.25, -2.41, -2.59], "r²SCAN+rVV10": [-1.14, -2.08, -2.25, -2.43], "optB88-vdW": [-1.09, -2.03, -2.2, -2.38], "RPBE": [-0.76, -1.7, -1.87, -2.04]}, "agreement": "The functionals agree on the sign at 300 °C, where they differ by up to 0.54 eV, or 25% of its mean size."}}, "decomposition_in_the_gas": {"method": "Single points in Gaussian bases in our DFT code, on PBE0-D3(BJ) structures, for the single steps that a search with the learned potential OrbMol-v2 found likeliest. Saddles have transition-state theory's rates, and bonds that break without one a ceiling, from rejoining at every collision. The rates are for 10 Pa of the vapour in 100 Pa of N2, and are forward ones alone, so less is lost where the products rejoin. Surfaces, chains and routes of several steps aren't counted, and can be far faster. Against 5 measured rates of silanes' and aluminium alkyls' eliminations at high pressure, the rates were off by a mean factor of 18.1 in ωB97M-V, 19.8 in PBE0-D3(BJ) and 86.0 in r²SCAN-D4. As free-energy barriers, in ωB97M-V, 8 differences between them of over 0.2 eV (0.68 on average) were 29% off, and 100% had the right sign. So ωB97M-V missed our pass mark (tenfold, with differences under 50% off and 85% right in sign). No transition metal's rate was checked, nor the slowing at low pressure. These rates aren't in the simulation.", "Ni(tmeda)Cl2": {"fastest_at_400_°C": "Ni(tmeda)Cl2 → NiCl2 + tmeda", "doubts": ["Some of these results are doubtful; see the notes after them."], "log10 of a ceiling on the calculated channels' forward rate per second at 200, 300 and 400 °C": {"ωB97M-V": [-6.5, -2.2, 0.9], "PBE0-D3(BJ)": [-5.7, -1.5, 1.4], "r²SCAN-D4": [-5.7, -1.4, 1.5], "ωB97M(2)": [-7.6, -3.0, 0.1], "CCSD(T)": [-9.4, -4.5, -1.1]}, "notes_on_the_results": {"doubts": ["ωB97M-V's energy of Ni(tmeda)Cl2 → NiCl2 + tmeda is 26 kJ/mol below CCSD(T)'s 269 (both electronic), so the main value is unsure."]}}, "Si2H6": {"fastest_at_400_°C": "Si2H6 → SiH4 + SiH2", "doubts": ["Some of these results are doubtful; see the notes after them."], "log10 of the calculated channels' forward rate per second at 200, 300 and 400 °C": {"ωB97M-V": [-7.6, -3.8, -1.2], "PBE0-D3(BJ)": [-9.8, -5.4, -2.5], "r²SCAN-D4": [-9.9, -5.5, -2.6], "ωB97M(2)": [-8.0, -4.1, -1.5], "CCSD(T)": [-8.0, -4.1, -1.5]}, "notes_on_the_results": {"doubts": ["This molecule is one of the check's. At 327 °C and high pressure, ωB97M-V's rate for single molecules is 25 times too fast."]}}}}, "simulated_growth": {"about": "Simulated every 25 °C. Growth is the metal's atoms a nm² in the last cycle, and counts from 0.15. It's unlimited, as in chemical vapour deposition, if it's over 30 or if a dose of the precursor by itself still deposits over a quarter as much after 200 to 1,900 s of it, on the shared steps, which lack any traps or routes that this cycle's add. That deposit may then still be changing, by tenfold or more. What one reactant deposits otherwise is named at about that share, and etching is a net loss of the metal. Such rates assume an endless supply of gas. Self-limited growth needn't be saturated, since the cycle may clear the residues that stop a reactant by itself. A window is where growth is self-limited, the metal's share of the deposit is within 9 at.% of the film's, the precursor doesn't go on depositing with its residues, and no foreign solid is named. One is named only if it's favoured at the end of every dose (in unlimited growth, of the precursor's), among the elements and the incomplete set of compounds, nearly all binary, that were calculated. The face also has to hold over one atom a nm² of each of its foreign elements, even if only in whole ligands, so a solid may be favoured within a window too. Of several, the one that gains most for each of its atoms is named, though another may be more stable. All four functionals put every checked deposition from a halide, a carbonyl or RuO4 too far uphill, by about half of its enthalpy's mean size, so a lack of growth, or etching, may be false even where they agree.", "doubt": "Any metal from the precursor by itself grows at this compound face's rates, though it would soon cover the face, so such growth may be false. The precursor's carbon has no sink in the model's main runs, so any that stays shuts the face, and limits the growth by assumption. A lack of deposition by the precursor alone, or a window's upper end, is therefore no sign that it's stable. In the other limit, if its carbon can also become graphite with no barrier, which may be too easy, the precursor alone first goes on depositing at 350 °C in rev-vdW-DF2. Only bare C atoms and chains become graphite, so any other fragments can jam the face, and delay that by over 100 K. NiCl2 leaves as fast as its vapour pressure in the model allows at 350 to 375 °C in r²SCAN+rVV10. That rate is an upper bound, and the pressure can be several powers of ten off, so any etching, onset or end of growth there is unsure. Each functional takes free Ni(tmeda)Cl2 at its own lowest spin, with 0 unpaired electrons in rev-vdW-DF2, but 2 in r²SCAN+rVV10 and 2 in RPBE. On the face they all began from rev-vdW-DF2's spin, so one that favours another may bind it too weakly, by up to several tenths of an eV. In rev-vdW-DF2 at 50 to 400 °C a dose converts or removes nearly all of the main solid in the one layer within reach, so with a deeper reach it might go on. Near or below the simulated amounts of Si*, DFT's layers rebuild the face or react, so their saturation is unsure, and a real face may go on reacting.", "rev-vdW-DF2": {"outcomes": {"50 to 250 °C": "self-limited growth, off the film's composition; a dose converts or removes nearly all of the main solid within reach, so the amounts may depend on that assumed depth", "275 °C": "self-limited growth, off the film's composition, with solid C favoured; a dose converts or removes nearly all of the main solid within reach, so the amounts may depend on that assumed depth", "300 to 625 °C": "unlimited growth, off the film's composition, with solid C favoured; a dose converts or removes nearly all of the main solid within reach, so the amounts may depend on that assumed depth", "650 °C": "unlimited growth, off the film's composition, with solid C favoured"}, "°C": [100, 150, 200, 250, 300, 350, 400], "Ni in a cycle": [20, 24, 28, 29, 31, 46, 47], "Si in a cycle": [41, 47, 56, 58, 62, 92, 94], "Ni from the precursor alone, with no sink for its carbon": [0, 0, 0.014, 0.013, 0.073, 0.71], "Ni from the precursor alone, if its residues can form solids, and its carbon graphite, with no barrier": [0, 0, 0.014, 0.012, 0.074, 0.73], "C left in broken ligands by its first dose": [0.017, 0, 0.73]}, "r²SCAN+rVV10": {"°C": [100, 150, 200, 250, 300, 350, 400], "Ni in a cycle": [10, 22, 24, 29, 29, 31, 49], "Si in a cycle": [9.4, 45, 47, 57, 57, 63, 99], "Ni from the precursor alone, with no sink for its carbon": [0, 0, 0, 0.021, 0, 0.011, 0.044], "Ni from the precursor alone, if its residues can form solids, and its carbon graphite, with no barrier": [0, 0, 0, 0.019, 0, 0.011, 0.045], "C left in broken ligands by its first dose": [0, 0.012, 0.01, 0.22, 0.99, 2.2]}, "optB88-vdW": {"outcomes": {"50 to 250 °C": "self-limited growth, off the film's composition; a dose converts or removes nearly all of the main solid within reach, so the amounts may depend on that assumed depth", "275 to 325 °C": "unlimited growth, off the film's composition; a dose converts or removes nearly all of the main solid within reach, so the amounts may depend on that assumed depth", "350 to 650 °C": "unlimited growth, off the film's composition, with solid C favoured; a dose converts or removes nearly all of the main solid within reach, so the amounts may depend on that assumed depth"}, "°C": [100, 150, 200, 250, 300, 350, 400], "Ni in a cycle": [21, 25, 27, 29, 44, 45, 45], "Si in a cycle": [42, 51, 54, 58, 88, 91, 89], "Ni from the precursor alone, with no sink for its carbon": [0, 0, 0, 0, 0.022, 0.075, 0.26], "Ni from the precursor alone, if its residues can form solids, and its carbon graphite, with no barrier": [0, 0, 0, 0, 0.022, 0.076, 0.27], "C left in broken ligands by its first dose": [0, 0, 0, 0.01, 0.15, 0.65, 1.5]}, "RPBE": {"outcomes": {"50 to 650 °C": "self-limited growth, off the film's composition; a dose converts or removes nearly all of the main solid within reach, so the amounts may depend on that assumed depth"}, "°C": [100, 150, 200, 250, 300, 350, 400], "Ni in a cycle": [17, 20, 20, 20, 20, 21, 20], "Si in a cycle": [35, 39, 40, 40, 40, 41, 41], "Ni from the precursor alone, with no sink for its carbon": [0, 0, 0, 0, 0, 0, 0], "Ni from the precursor alone, if its residues can form solids, and its carbon graphite, with no barrier": [0, 0, 0, 0, 0, 0, 0], "C left in broken ligands by its first dose": [0, 0, 0, 0, 0, 0, 0]}, "rev-vdW-DF2, if every adsorbate crowds every other": {"50 to 75 °C": "self-limited growth, off the film's composition", "100 to 650 °C": "no growth of Ni2Si"}, "rev-vdW-DF2, if a metal atom can join or leave the film with one halogen, as at a kink": {"50 to 250 °C": "self-limited growth, off the film's composition; a dose converts or removes nearly all of the main solid within reach, so the amounts may depend on that assumed depth", "275 °C": "self-limited growth, off the film's composition, with solid C favoured; a dose converts or removes nearly all of the main solid within reach, so the amounts may depend on that assumed depth", "300 to 625 °C": "unlimited growth, off the film's composition, with solid C favoured; a dose converts or removes nearly all of the main solid within reach, so the amounts may depend on that assumed depth", "650 °C": "unlimited growth, off the film's composition, with solid C favoured"}}, "one_simulated_cycle": {"about": "Cycle 100 of rev-vdW-DF2's simulation at 175 °C, on each nm². Only the largest amounts are given.", "doses": [{"dose": "Ni(tmeda)Cl2", "gases_given_off_less_taken_up": {"Ni(tmeda)Cl2(g)": -26, "tmeda(g)": 26, "SiCl4(g)": 7.2, "SiCl2(g)": 3.5, "SiHCl3(g)": 0.57, "CH3N(CH3)CHCHN(CH3)CH3(g)": 0.25, "H2(g)": 0.03}, "left_after_its_purge": {"SiCl3*": 3.2, "NiCl2*": 3.1, "Cl*": 1.2, "Ni*": 0.052}, "change_in_solids": {"NiSi2(s)": -5.0, "Ni31Si12(s)": 0.83, "Ni3Si(s)": 0.66, "Ni2Si(s)": 0.22}}, {"dose": "Si2H6", "gases_given_off_less_taken_up": {"H2(g)": 100, "Si2H6(g)": -35, "SiHCl3(g)": 3.2, "SiCl2(g)": 2.6, "HCl(g)": 0.021, "C2H4(g)": 0.0089, "SiH2Cl2(g)": 0.0054}, "left_after_its_purge": {"Si*": 15, "Cl*": 2.5}, "change_in_solids": {"NiSi2(s)": 31, "Ni31Si12(s)": -0.83, "Ni3Si(s)": -0.66, "Ni2Si(s)": -0.22}}]}, "simulated_window_up_to_400_°C": {"rev-vdW-DF2": "none", "r²SCAN+rVV10": "50 °C", "optB88-vdW": "none", "RPBE": "none", "agreement": "The functionals disagree on whether there is one.", "rev-vdW-DF2, if every adsorbate crowds every other": "none", "rev-vdW-DF2, if a metal atom can join or leave the film with one halogen, as at a kink": "none", "what the precursor's own deposition leaves of each window if its carbon can also become graphite with no barrier": {"r²SCAN+rVV10": "50 °C"}, "self-limited growth, without the window's other conditions": {"rev-vdW-DF2": "50 to 275 °C", "r²SCAN+rVV10": "50 to 325 °C", "optB88-vdW": "50 to 250 °C", "RPBE": "50 to 400 °C"}}}